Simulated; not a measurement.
{"formula": "YHf2Pt2", "space_group": "I4/mmm", "property": "plasma frequency and Fermi velocity", "method": {"name": "r²SCAN", "program": "The DFT code and BoltzTraP2 26.3.1", "known_error": "In our tests on 28 metals, its plasma frequencies missed the measured ones by 13% in the median and were mostly too high, most of all in the magnets Fe and FeSn, at 1.7 and 2.6 times the measured."}, "notes": ["BoltzTraP2 interpolated the bands from 180 irreducible k-points. The sums over the Fermi surface are at 300 K, without spin–orbit coupling. The plasma frequency is Drude's, unscreened. All electrons are taken to have one mean free path λ, which isn't calculated. Correlations that make electrons heavier are left out."], "values": {"plasma_frequency_eV": 4.02, "rms_fermi_velocity_1e5_m_per_s": 4.65, "resistivity_times_mean_free_path_1e-16_ohm_m2": 14.9, "lowest_plasma_frequency_eV": 3.82, "highest_plasma_frequency_eV": 4.38, "resistivity_times_mean_free_path_along_best_axis_1e-16_ohm_m2": 12.3, "resistivity_times_mean_free_path_along_worst_axis_1e-16_ohm_m2": 16.6}, "structure": {"cell": {"a": 4.544, "c": 10.788}, "sites": [["Y", "2a", 0, 0, 0], ["Hf", "4d", 0, 0.5, 0.25], ["Pt", "4e", 0, 0, 0.3791]], "relaxed_in": "r²SCAN", "starting_structure": "a calculated one from the Alexandria database"}, "ground_state": {"method": "r²SCAN", "program": "dft", "energy_above_hull_meV_per_atom": 86, "magnetic_order": "none"}, "notes_on_the_results": {"notes": ["The plasma frequency is 3.82 eV in the ab plane and 4.38 along c, with a root mean square of 4.02. On their own k-mesh, these sums have 0.63 states per eV and atom at the Fermi level.", "The resistivity times λ is 16.6 × 10⁻¹⁶ Ω m² in the ab plane and 12.3 along c, with a harmonic mean of 14.9."]}, "run_times": {"this_property": ["r²SCAN single point with band energies, 3 runs (5 atoms, 400 k-points): from 11 s (bands at 66 k-points) to 23 s (bands at 320 k-points) on 4 vCPUs (AMD EPYC), summing to 51 s.", "BoltzTraP2, band interpolation and Boltzmann transport, 2 runs (5 atoms, 3 bands): 5 s (66 irreducible k-points) and 5 s (180 irreducible k-points) on 4 vCPUs (AMD EPYC).", "Together these used 4.1 vCPU-minutes."]}}